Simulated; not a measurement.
{"formula": "Pb2MgSnS5", "space_group": "Cmc2_1", "property": "electric field gradients and quadrupole couplings", "method": {"name": "r²SCAN+rVV10", "program": "dft", "known_error": "In our tests on 74 crystals, 83 quadrupole couplings of various elements lay typically 10% from the measured ones, and within 25% four times in five, though small ones can be far off."}, "notes": ["The gradients are for atoms at rest. Vzz is the tensor's principal value of largest size. A coupling is the size of eQVzz/h, for the isotope's tabulated quadrupole moment Q (Stone, IAEA, INDC(NDS)-0833, 2021). A site's number counts its element's sites in the structure's order.", "Spin–orbit coupling is left out, which can move the gradients at and beside Pb and Sn. In our tests it moved some heavy elements' by next to nothing, and Bi's in Bi₂Se₃ by over half.", "We haven't compared a gradient at Pb1 and Pb2 with measurement, so the known error doesn't cover it."], "caution": "Some of these results are doubtful; see the notes after them.", "structure": {"cell": {"a": 3.858, "b": 17.72, "c": 12.533}, "sites": [["Pb", "4a", 0, 0.1409, 0], ["Pb", "4a", 0, 0.1393, 0.348], ["Mg", "4a", 0, 0.2064, 0.7091], ["Sn", "4a", 0, 0.449, 0.1092], ["S", "4a", 0, 0.0391, 0.7289], ["S", "4a", 0, 0.2948, 0.348], ["S", "4a", 0, 0.317, 0.0674], ["S", "4a", 0, 0.3473, 0.692], ["S", "4a", 0, 0.4807, 0.4511]], "relaxed_in": "r²SCAN+rVV10", "starting_structure": "a calculated one from the Alexandria database"}, "values": {"sites": {"Pb1": {"Vzz_1e21_V_per_m2": -9.52, "asymmetry": 0.76}, "Pb2": {"Vzz_1e21_V_per_m2": -18.1, "asymmetry": 0.23}, "Mg": {"Vzz_1e21_V_per_m2": -0.37, "asymmetry": 0.91, "Vzz_axis": "along a", "isotope": "25Mg", "quadrupole_coupling_size_MHz": 1.77, "highest_NQR_line_MHz": 0.475}, "Sn": {"Vzz_1e21_V_per_m2": -10.1, "asymmetry": 0.25}, "S1": {"Vzz_1e21_V_per_m2": -13.7, "asymmetry": 0.6, "isotope": "33S", "quadrupole_coupling_size_MHz": 23.0, "highest_NQR_line_MHz": 12.2}, "S2": {"Vzz_1e21_V_per_m2": 2.65, "asymmetry": 0.79, "isotope": "33S", "quadrupole_coupling_size_MHz": 4.45, "highest_NQR_line_MHz": 2.45}, "S3": {"Vzz_1e21_V_per_m2": 12.4, "asymmetry": 0.04, "isotope": "33S", "quadrupole_coupling_size_MHz": 20.8, "highest_NQR_line_MHz": 10.4}, "S4": {"Vzz_1e21_V_per_m2": -6.05, "asymmetry": 0.39, "isotope": "33S", "quadrupole_coupling_size_MHz": 10.1, "highest_NQR_line_MHz": 5.2}, "S5": {"Vzz_1e21_V_per_m2": 14.2, "asymmetry": 0.06, "isotope": "33S", "quadrupole_coupling_size_MHz": 23.8, "highest_NQR_line_MHz": 11.9}}}, "ground_state": {"method": "r²SCAN+rVV10", "program": "dft", "energy_above_hull_meV_per_atom": 49, "magnetic_order": "none"}, "notes_on_the_results": {"notes": ["Where the asymmetry is near 1, Vzz's sign and axis say little.", "The remaining notes are on the crystal's structure and ground state.", "Spin–orbit coupling narrows the gap in r²SCAN+rVV10 little, if at all. In our tests on such compounds of Pb, Bi or Po, that gap was typically 20 to 30% narrower than HSE06's, which may itself be too wide."]}, "run_times": {"this_property": ["r²SCAN+rVV10 single point with electric field gradients (18 atoms, 120 k-points): 20 s on 16 vCPUs (Intel Xeon)."]}}